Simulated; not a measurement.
{"formula": "CrO(PO4)", "space_group": "Cc", "property": "magnetic ground state among collinear orders", "method": {"name": "r²SCAN+U (U = 1 eV on Cr)", "program": "dft", "known_error": "On oxides and halides with a U in our tests, it told rightly whether a magnet has a net moment or is an antiferromagnet in 158 of 184, missed measured ordered moments by 0.3 μB on average, and gave an order to 10 of 11 that really have none. Its competing phases and elements may have used any of our builds. Put on one zero, their energies agreed within 0.13 meV per atom in nine of ten, but about one magnetic run in fifty ended in another state."}, "notes": ["The moments are spins alone, and a site's is that within a sphere whose radius is about 0.4 of its atom's shortest bond.", "A label such as O2 counts that element's sites, in the structure's order.", "In our tests on oxides, the gap in r²SCAN with a U missed measured ones by 0.5 eV on average, and was about as often too wide as too narrow."], "caution": "Some of these results are doubtful; see the notes after them.", "structure": {"cell": {"a": 7.088, "b": 6.885, "c": 7.765, "beta": 100.59}, "sites": [["Cr", "4a", 0, 0.2072, 0], ["P", "4a", 0.2094, 0.4602, 0.7235], ["O", "4a", 0.0266, 0.424, 0.1466], ["O", "4a", 0.1308, 0.0506, 0.097], ["O", "4a", 0.1658, 0.3313, 0.8702], ["O", "4a", 0.2708, 0.335, 0.5798], ["O", "4a", 0.3748, 0.3958, 0.2876]], "relaxed_in": "r²SCAN+U (U = 1 eV on Cr)", "starting_structure": "a calculated one from the Alexandria database"}, "values": {"magnetic_order": "antiferromagnetic", "kind_of_order_is_decided_in_this_method": true, "net_moment_μB_per_formula_unit": 0.0, "site_moments_μB": {"Cr": [0.82, -0.82], "O2": [0.2, -0.2]}, "list_of_orders": [{"order": "the ground state's order (spins opposed in all of the Cr–Cr pairs at 4.79 Å, none at 4.82 Å and all at 4.94 Å)", "energy_meV_per_magnetic_atom": -4.0}, {"order": "spins opposed in half of the Cr–Cr pairs at 4.79 Å, half at 4.82 Å and half at 4.94 Å", "energy_meV_per_magnetic_atom": -3.7}, {"order": "spins opposed in half of the Cr–Cr pairs at 4.79 Å, half at 4.82 Å and all at 4.94 Å", "energy_meV_per_magnetic_atom": -3.5}, {"order": "spins opposed in none of the Cr–Cr pairs at 4.79 Å, all at 4.82 Å and all at 4.94 Å", "energy_meV_per_magnetic_atom": -3.0}, {"order": "parallel spins", "energy_meV_per_magnetic_atom": 0}]}, "ground_state": {"method": "r²SCAN+U", "program": "dft", "energy_above_hull_meV_per_atom": 42}, "notes_on_the_results": {"notes": ["By their coarse meshes of k-points, the list's energies can be several meV off.", "Another structure of this formula, one from the Materials Project in space group P4/n, lies 15 meV per atom below the crystal.", "Spins are opposed in all of the Cr–Cr pairs at 4.79 Å and in none at 4.82 Å. The spins form alternating (100) layers, 3.5 Å apart.", "This is the lowest state found from 12 collinear starts. The list's distances and energies, per Cr, are from rougher runs with fewer k-points, on the structure relaxed from parallel spins. With the full k-points, and relaxed only where that promised a gain, this state lies 3.9 meV per Cr below parallel spins. Relaxing this order promised next to no gain, so its structure is the one to which the parallel start relaxed. The list leaves out further states, from −2.2 up.", "The electrons with a U may settle in several states, and this is the lowest that a search found in this cell."]}}